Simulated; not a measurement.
{"formula": "ZrTi2Ga4", "space_group": "I4/mmm", "property": "electron–phonon coupling and superconductivity", "method": {"name": "Harmonic phonons and their coupling to the electrons by linear response in r²SCAN, without spin–orbit coupling, and then the isotropic Eliashberg equations, with an assumed μ* of 0.13, the conventional value (arXiv:cond-mat/9604124), which we take at the phonons' root mean square energy", "program": "dft", "known_error": "In our tests on 39 superconductors it gave 0.3 to 5.5 times the measured transition temperature, and typically 1.3 times, on 20 its λ was typically 1.5 times the value inferred from experiment, and a few metals that hardly superconduct, or don't, got transitions of up to 12 K."}, "notes": ["The mesh of phonons stands for a supercell 16 Å wide. The electrons' smearing of 0.4 eV, with which the phonons were calculated, can hide a weak charge-density wave. For the sums over the Fermi surface, the phonons and their coupling were interpolated onto a much denser mesh.", "Spin fluctuations are left out, and if they are strong here they would lower the transition, or remove it.", "Our own script gets the gap at 0 K, which is Δ and not 2Δ, from the isotropic transition by Mitrović's fit, the coherence length from that gap, and the penetration depth from λ and the plasma energy, as means over directions for a crystal without defects."], "caution": "Some of these results are doubtful; see the notes after them.", "structure": {"cell": {"a": 6.524, "c": 5.438}, "sites": [["Zr", "2a", 0, 0, 0], ["Ti", "4d", 0, 0.5, 0.25], ["Ga", "8h", 0.3051, 0.3051, 0]], "relaxed_in": "r²SCAN", "starting_structure": "a calculated one from the Materials Project"}, "values": {"electron_phonon_coupling_lambda": 0.44, "lambda_by_the_element_that_moves": {"Zr": 0.08, "Ti": 0.11, "Ga": 0.26}, "three_lowest_branches_share_of_lambda_percent": 34, "most_strongly_coupled_share_of_the_zone_that_gives_half_of_lambda_percent": 44, "superconducting_temperature_K": 0.57, "superconducting_temperature_at_other_mu_star_K": {"0.10": 1.1, "0.16": 0.24}, "superconducting_temperature_anisotropic_K": 0.69, "superconducting_temperature_by_mcmillans_formula_K": 0.67, "superconducting_temperature_by_allen_and_dynes_formula_K": 0.68, "superconducting_gap_meV": 0.087, "london_penetration_depth_nm": 60, "coherence_length_nm": 680, "sommerfeld_coefficient_with_phonon_enhancement_mJ_per_K2_per_mol_of_formula_units": 14, "states_of_both_spins_at_fermi_level_per_eV_per_atom": 0.6, "plasma_energy_eV": 3.9, "root_mean_square_fermi_speed_1e6_m_per_s": 0.4, "coupling_weighted_logarithmic_mean_phonon_energy_meV": 16, "coupling_weighted_root_mean_square_phonon_energy_meV": 20, "lambda_times_mean_square_phonon_energy_meV2": 180, "phonon_energy_below_which_half_of_lambda_lies_meV": 13, "highest_phonon_energy_meV": 41}, "ground_state": {"method": "r²SCAN", "program": "dft", "energy_above_hull_meV_per_atom": 0, "magnetic_order": "none"}, "notes_on_the_results": {"notes": ["The anisotropic transition temperature is from equations that let the gap vary over the Fermi surface, and follow the density of states away from the Fermi level. At a quarter of that temperature, the middle 90% of the states at the Fermi level have gaps of 0.068 to 0.128 meV, a spread of 61% of their mean. With a transition under 1 K, that spread is unsure, and isn't among the values.", "With an eighth of the points on the mesh for the Fermi surface, λ comes out 3% lower, and the transition 0.1 K lower. The full mesh's density of states is within 3% of the converged one. The phonons' own mesh wasn't refined. The phonons were calculated directly at none of the wavevectors that would double the primitive cell, so an instability there could be missed."]}, "run_times": {"this_property": ["r²SCAN single point, 2 runs (7 atoms): 10 s (5×5×5 k-mesh) and 15 s (9×9×9 k-mesh) on 4 vCPUs (AMD EPYC).", "r²SCAN relaxation (7 atoms, 7×7×7 k-mesh, 5 steps): 11 s on 4 vCPUs (AMD EPYC).", "r²SCAN DFPT electron–phonon coupling with its ground state, Boltzmann resistivity and Eliashberg equations (7 atoms, 6×6×6 k-mesh, 3×3×3 q-mesh, 16×16×16 fine k- and q-mesh): 49 min on 60 vCPUs (Intel Xeon).", "Together these used 49 vCPU-hours."]}}